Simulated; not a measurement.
{"formula": "Sc8Ga2Ge", "space_group": "C2/m", "property": "magnetic ground state among collinear orders", "method": {"name": "r²SCAN", "program": "dft", "known_error": "On metals with no moment on V to Ni or in an f shell in our tests, it told rightly whether a magnet has a net moment or is an antiferromagnet in 4 of 7, gave moments to 7 of 18 that have no magnetic order, and made weak magnets' moments several times too large. Its competing phases and elements may have used any of our builds. Put on one zero, their energies agreed within 0.13 meV per atom in nine of ten, but about one magnetic run in fifty ended in another state."}, "notes": ["The moments are spins alone, and a site's is that within a sphere whose radius is about 0.4 of its atom's shortest bond.", "A label such as Sc1 counts that element's sites, in the structure's order.", "The polarisation is averaged over about 0.1 eV."], "caution": "Some of these results are doubtful; see the notes after them.", "values": {"magnetic_order": "ferromagnetic", "kind_of_order_is_decided_in_this_method": false, "net_moment_μB_per_formula_unit": 2.37, "magnetisation_T": 0.12, "site_moments_μB": {"Sc1": 0.16, "Sc2": 0.14, "Sc3": 0.07, "Sc4": 0.3}, "spin_polarisation_at_fermi_level_percent": 18, "list_of_orders": [{"order": "parallel spins", "energy_meV_per_magnetic_atom": 0}, {"order": "spins opposed in none of the Sc1–Sc2 pairs at 3.13 Å, all of the Sc4–Sc4 pairs at 3.13 Å, all of the Sc1–Sc2 pairs at 3.38 Å, none at 4.52 Å and none of the Sc4–Sc4 pairs at 4.59 Å", "energy_meV_per_magnetic_atom": 1.9}, {"order": "spins opposed in none of the Sc1–Sc2 pairs at 3.13 Å, none at 3.38 Å, all at 4.52 Å and none of the Sc4–Sc4 pairs at 4.59 Å", "energy_meV_per_magnetic_atom": 4.2}, {"order": "spins opposed in all of the Sc1–Sc2 pairs at 3.13 Å, none at 3.38 Å and all at 4.52 Å (0.2 μB on only 1/3 of the Sc)", "energy_meV_per_magnetic_atom": 6.8}]}, "structure": {"cell": {"a": 17.692, "b": 4.593, "c": 6.119, "beta": 105.94}, "sites": [["Sc", "4i", 0.0922, 0, 0.46], ["Sc", "4i", 0.1573, 0, 0.9903], ["Sc", "4i", 0.2822, 0, 0.6755], ["Sc", "4i", 0.4737, 0, 0.2244], ["Ga", "4i", 0.3205, 0, 0.2546], ["Ge", "2a", 0, 0, 0]], "relaxed_in": "r²SCAN", "starting_structure": "a calculated one from the Alexandria database"}, "ground_state": {"method": "r²SCAN", "program": "dft", "energy_above_hull_meV_per_atom": 93}, "notes_on_the_results": {"notes": ["By their coarse meshes of k-points, the list's energies can be several meV off.", "The magnetic order is undecided, since the lowest states are too close to rank with confidence. One of them has a net moment of 0.8 μB per formula unit, and the values are for another. DFT often gives a metal weak moments that the real one lacks, so this one's may not be real.", "This is the lowest state found from 25 collinear starts. The list's distances and energies, per magnetic atom, are from rougher runs with fewer k-points, on the structure relaxed from parallel spins. With the full k-points, and relaxed only where that promised a gain, the best other state lies 1.3 meV per magnetic atom higher. The list leaves out further states, from +4.2 up. The atoms that count as magnetic here are half of the Sc."]}}